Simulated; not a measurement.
{"formula": "K2NaSbF6", "space_group": "P2_1/c", "property": "orbital make-up of the electronic states", "method": {"name": "r²SCAN, with Löwdin's projections of the states", "program": "our DFT code", "known_error": "In our tests on 61 crystals, our DFT code and VASP agreed within 0.05 eV on a centre and 1 point on a share nine times in ten, but another choice of orbitals often changes a share by 10 to 60% of itself, and typically moves a centre by 0.1 eV, or by 0.3 for an early metal's d and 0.7 for a metal's p."}, "notes": ["Our DFT code projects the states on free atoms' orbitals, made orthogonal by Löwdin's method, and our own script averages over energy, so counts and shares are approximate.", "A shell's centre is the mean energy of the middle 80% of its filled states, over all its element's atoms, and its marks are the means around their 10% and 90% points. Its count includes its share of the bonds, so a formally empty shell has one too.", "What a shell has below the lowest energy that is counted, as in the 2s bands of N, O and F, is left out, so its count can be short.", "Energies are from the valence-band top, and states are counted down to −12 eV, or −17 for K 3p and Sb 5s. A shell may have gaps between its marks, so its centre is a mean and needn't be a level. Weight in a distant band can pull a mark far out, and the centre too.", "The shares of the highest filled and the lowest empty state are means over any states that are degenerate with them. Those within 0.3 eV can differ, since a flatter band nearby can outweigh that state.", "The rest of the states lies in shells that aren't named, such as most elements' outer s, or in no orbital, as between the atoms. Most metals' empty p shells aren't projected on, so their neighbours' counts and shares take in part of that weight.", "These states are calculated without spin–orbit coupling, which would split Sb 5p.", "The remaining notes are on the crystal's structure and ground state.", "The gap of a halide in r²SCAN is typically 25 to 35% too narrow, by our tests.", "With spin–orbit coupling a gap in r²SCAN is usually too narrow, so it needn't be nearer the real one than the gap without."], "values": {"filled_shells": {"K 3p": {"electrons_per_atom": 6.0, "centre_eV": -12.24, "lower_mark_eV": -12.3, "upper_mark_eV": -12.2}, "Sb 5s": {"electrons_per_atom": 1.8, "centre_eV": -5.64, "lower_mark_eV": -8.8, "upper_mark_eV": 0.0}, "Sb 5p": {"electrons_per_atom": 1.0, "centre_eV": -5.25, "lower_mark_eV": -5.4, "upper_mark_eV": -5.1}, "F 2p": {"electrons_per_atom": 5.7, "centre_eV": -3.76, "lower_mark_eV": -5.2, "upper_mark_eV": -3.0}}, "shares_within_0.3_eV_of_the_valence_band_top_percent": {"F 2p": 59, "Sb 5s": 36, "the rest": 5}, "shares_within_0.3_eV_of_the_conduction_band_bottom_percent": {"Sb 5p": 57, "F 2p": 14, "Sb 5s": 1, "the rest": 28}, "shares_of_the_highest_filled_state_percent": {"F 2p": 60, "Sb 5s": 38, "the rest": 2}, "shares_of_the_lowest_empty_state_percent": {"Sb 5p": 54, "F 2p": 12, "the rest": 34}}, "structure": {"cell": {"a": 6.117, "b": 6.242, "c": 10.578, "beta": 124.84}, "sites": [["K", "4e", 0.2369, 0.0447, 0.7487], ["Na", "2a", 0, 0, 0], ["Sb", "2d", 0.5, 0, 0.5], ["F", "4e", 0.1702, 0.2033, 0.4576], ["F", "4e", 0.2526, 0.7153, 0.4542], ["F", "4e", 0.3377, 0.0284, 0.2543]], "relaxed_in": "r²SCAN", "starting_structure": "a calculated one from the Alexandria database"}, "ground_state": {"method": "r²SCAN", "program": "our DFT code", "energy_above_hull_meV_per_atom": 77, "magnetic_order": "none"}, "notes_on_the_results": {"notes": ["The highest energy at which K 3p holds most of the states is −12.14 eV, and the next band begins 3.25 eV above that."]}, "run_times": {"this_property": ["Our DFT code, r²SCAN single point with density of states (20 atoms, 48 k-points, 567-point k-mesh for the density of states): 21 s on 16 vCPUs (AMD EPYC)."]}}